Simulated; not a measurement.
{"material": "amorphous SiO₂/largely crystalline HfO₂ with an oxide layer of 50% Ag and 50% Sn", "family": "dipole layers between amorphous silica and largely crystalline hafnia", "design": {"dopant": "Ag", "codopant": "Sn", "share": 50}, "added_cations_1e14_per_cm2": {"Ag": 3.63, "Sn": 3.63}, "method": "Learned potentials made this structure. NEP89 quenched the two films, and PET-MAD relaxed them, and then, with every mass set to 25 u, melted the middle of the stack at 5000 K, held it at 3200 K for 4.5 ps, cooled it to 1400 K in 9 ps and then to 100 K, and relaxed it. r²SCAN at 500 eV (PAW, Γ point, dipole correction) then relaxed it for up to 12 steps, towards 0.12 eV/Å. Atoms tagged 0 stayed where the potentials put them, and those tagged 2 moved as one body. The undoped stacks' and crystalline oxides' values were calculated beforehand in the DFT code, with the same PAW files. A threshold shift is the vacuum step of a blank, which is the same stack with a layer of HfO₂, less this stack's.", "check_against_measurements": "This method missed its check: for six elements, differences between mean shifts were 0.32 V off, where 0.25 was allowed and predicting no change gives 0.44. That supports a large change's direction, and not its size. The other quantities are unchecked. No measured shift was compared for Ag. No measured shift was compared for Sn.", "limits": "There is no silicon channel, gate metal or fixed charge, and the layer was put at the interface by hand. The potentials have no explicit long-range electrostatics. PET-MAD's energies favour large dipoles more than r²SCAN's do, so it probably exaggerates differences between layers. The slab's free faces can set its gap. The melt's height is fixed by an assumed volume for each oxide, which the added thickness mostly repeats.", "note": "This is one small glass. Its step scatters from glass to glass by 0.6 to 1.2 V, depending on the layer, so only the mean of many is a prediction. A state's shares are as the DFT code divides it among the atoms, and another division would give other shares.", "zero_of_the_shifts": "The blank only adds HfO₂ to HfO₂, which should shift nothing, yet its vacuum step lies 0.26 ± 0.05 V from that of the stack with no layer, for an unknown cause. So the zero of these shifts is unsure by about that much, and those from the blank were mostly more negative than the measured ones.", "threshold_shift_of_all_cells_V": {"mean": -0.548, "standard_error": 0.089, "cells": 108, "mean_from_the_stack_with_no_layer": -0.274}, "r2SCAN": {"vacuum_step_hafnia_less_silica_eV": -1.376, "slab_gap_eV": 1.957, "highest_filled_state_shares": {"O": 0.41, "Si": 0.02, "Hf": 0.0, "Sn": 0.01, "Ag": 0.56}, "lowest_empty_state_shares": {"O": 0.57, "Si": 0.03, "Hf": 0.04, "Sn": 0.25, "Ag": 0.11}, "threshold_shift_V": 0.037, "largest_force_left_eV_per_angstrom": 0.056, "dopants": {"Ag": {"effective_coordination_number": 3.16, "oxygen_bond_angstrom": 2.296, "share_of_its_oxygens_on_Si": 0.73, "share_of_its_oxygens_on_Hf": 0.27}, "Sn": {"effective_coordination_number": 4.29, "oxygen_bond_angstrom": 1.98, "share_of_its_oxygens_on_Si": 0.5, "share_of_its_oxygens_on_Hf": 0.44}}, "Si_O_Si_bridges": 42, "oxygens_on_one_Si": 12, "O_O_bonds": 0}, "structure_from_the_learned_potentials": {"cell_angstrom": [10.5, 10.5, 29.0], "elements": "O Si O O O O Si O O O Si O O O Si O O Si O Si O Si O O O Si O Si Si O Si Si O O O O Si O O O O O Si O O O O O Si Si Si Si O O O O O O O O Si O O Si Si Si O O Si O Si O Hf O O O Hf Hf Hf O O O Hf Hf O O O Hf Hf O O Hf O O O O Hf O O Hf Hf Hf O O O O O O Hf O Hf O O O O O Hf O Hf Hf O Hf O Hf O O O O O O Hf O Hf O O O O O Hf Hf O O O O O O Sn Ag Ag O Ag Sn O O O O Sn O Ag O Sn O", "tags": "101011110110010110111010100010111101110000100001001010100100000101101100222222211122122112121111122112221122211121212121212121212211221212111211111111111111111111", "positions_angstrom": [[5.689, 0.742, 13.624], [9.276, 6.598, 8.85], [1.313, 7.967, 13.966], [2.996, 5.014, 5.133], [8.486, 2.607, 10.818], [0.877, 1.476, 10.778], [2.392, 8.829, 13.065], [2.589, 8.562, 11.439], [1.563, 6.036, 6.864], [8.882, 6.294, 10.386], [2.791, 2.584, 13.714], [9.256, 2.443, 7.418], [2.486, 1.594, 8.858], [6.088, 1.723, 11.126], [8.118, 1.306, 7.307], [2.294, 3.673, 10.633], [8.707, 6.678, 12.994], [5.619, 5.34, 8.404], [2.696, 4.22, 13.789], [3.85, 9.121, 10.507], [0.725, 9.192, 16.328], [3.418, 9.474, 7.388], [9.871, 0.42, 12.628], [8.483, 7.932, 8.332], [4.902, 7.877, 10.458], [4.455, 5.193, 5.836], [5.246, 6.572, 5.474], [1.819, 4.564, 6.201], [5.021, 1.098, 12.172], [4.248, 5.209, 7.494], [5.008, 6.405, 11.18], [1.515, 2.586, 9.727], [3.815, 8.663, 13.883], [9.84, 8.496, 11.496], [0.328, 7.123, 8.797], [1.243, 2.268, 13.247], [0.867, 0.973, 12.33], [6.179, 6.136, 12.212], [0.644, 3.569, 8.705], [4.739, 2.2, 7.55], [10.146, 8.079, 6.423], [4.772, 8.794, 6.812], [8.916, 9.765, 11.976], [6.522, 4.073, 7.885], [7.016, 1.912, 6.273], [3.622, 9.763, 8.99], [6.17, 6.789, 7.932], [8.059, 10.44, 10.802], [5.922, 2.996, 6.794], [5.887, 7.631, 6.559], [7.511, 1.421, 10.342], [8.675, 8.676, 6.906], [5.948, 2.331, 16.398], [8.685, 10.321, 6.955], [3.826, 2.164, 12.518], [0.257, 4.085, 6.098], [2.465, 3.141, 6.722], [7.93, 9.212, 13.13], [2.119, 8.528, 7.241], [7.323, 1.287, 8.722], [10.026, 3.853, 7.551], [3.101, 0.407, 6.654], [5.366, 3.873, 5.534], [9.665, 6.877, 11.709], [0.922, 7.451, 7.303], [0.424, 7.9, 15.411], [0.488, 6.002, 11.905], [9.201, 5.213, 7.952], [8.166, 7.856, 13.997], [5.276, 5.31, 9.958], [3.167, 1.871, 7.402], [7.318, 8.254, 6.069], [9.713, 2.501, 22.337], [8.358, 9.504, 23.798], [3.108, 6.0, 23.807], [8.358, 6.0, 23.799], [9.726, 5.999, 22.33], [7.057, 4.248, 23.436], [9.726, 9.502, 22.328], [9.453, 5.928, 20.113], [6.734, 4.175, 17.99], [8.926, 1.629, 17.794], [1.811, 7.75, 23.437], [7.063, 7.751, 23.428], [1.666, 2.536, 20.038], [8.3, 0.764, 21.847], [5.908, 2.503, 23.865], [0.201, 2.59, 18.603], [8.031, 7.753, 19.636], [3.05, 4.243, 21.856], [8.324, 3.661, 14.972], [1.804, 0.752, 23.444], [0.598, 6.448, 16.175], [1.072, 0.81, 18.268], [6.606, 7.805, 18.108], [4.791, 6.216, 16.252], [5.434, 9.493, 18.572], [0.656, 2.501, 23.867], [5.579, 4.248, 22.052], [5.371, 2.478, 18.565], [2.792, 4.258, 19.735], [4.474, 6.001, 22.335], [0.33, 4.248, 22.054], [5.918, 6.006, 23.857], [1.65, 5.934, 19.942], [6.884, 5.986, 19.811], [3.062, 7.753, 21.853], [5.578, 0.755, 22.052], [4.462, 2.502, 22.344], [4.028, 0.838, 18.166], [2.711, 0.763, 19.723], [4.17, 2.475, 20.216], [5.919, 9.499, 23.858], [3.254, 1.899, 15.102], [5.589, 7.752, 22.041], [3.584, 6.151, 11.88], [7.057, 0.754, 23.436], [5.176, 9.638, 16.273], [4.473, 9.502, 22.336], [0.358, 9.335, 18.315], [3.1, 2.504, 23.825], [2.803, 7.712, 19.785], [8.301, 4.242, 21.848], [8.042, 4.325, 19.74], [0.667, 6.004, 23.861], [1.702, 9.486, 19.912], [3.107, 9.504, 23.809], [6.531, 0.706, 18.324], [0.33, 0.755, 22.053], [3.049, 0.764, 21.858], [5.342, 6.081, 18.361], [6.927, 9.465, 20.018], [1.805, 4.248, 23.443], [8.35, 2.503, 23.816], [1.372, 4.202, 18.107], [0.341, 7.751, 22.044], [9.452, 2.515, 20.197], [8.313, 7.753, 21.843], [8.004, 0.788, 19.707], [0.26, 6.029, 18.331], [9.436, 9.721, 19.899], [0.666, 9.498, 23.86], [4.201, 4.237, 18.263], [9.445, 7.709, 18.218], [6.893, 2.581, 19.968], [4.141, 7.791, 18.297], [2.104, 4.975, 12.04], [8.523, 2.706, 13.054], [7.317, 4.422, 11.261], [4.442, 10.311, 11.418], [2.643, 5.46, 16.026], [4.986, 7.895, 15.283], [1.892, 10.382, 12.964], [4.206, 6.001, 20.154], [1.47, 7.663, 18.28], [4.198, 9.561, 20.202], [7.925, 3.068, 16.744], [9.312, 4.242, 18.042], [6.806, 4.922, 13.973], [9.347, 8.065, 15.046], [4.948, 0.944, 15.445], [6.801, 7.453, 14.724]]}, "structure_after_r2SCAN": {"cell_angstrom": [10.5, 10.5, 29.0], "elements": "O Si O O O O Si O O O Si O O O Si O O Si O Si O Si O O O Si O Si Si O Si Si O O O O Si O O O O O Si O O O O O Si Si Si Si O O O O O O O O Si O O Si Si Si O O Si O Si O Hf O O O Hf Hf Hf O O O Hf Hf O O O Hf Hf O O Hf O O O O Hf O O Hf Hf Hf O O O O O O Hf O Hf O O O O O Hf O Hf Hf O Hf O Hf O O O O O O Hf O Hf O O O O O Hf Hf O O O O O O Sn Ag Ag O Ag Sn O O O O Sn O Ag O Sn O", "tags": "101011110110010110111010100010111101110000100001001010100100000101101100222222211122122112121111122112221122211121212121212121212211221212111211111111111111111111", "positions_angstrom": [[5.705, 0.884, 13.618], [9.276, 6.598, 8.85], [1.401, 8.109, 13.69], [2.996, 5.014, 5.133], [8.618, 2.721, 10.622], [0.923, 1.617, 10.8], [2.545, 8.972, 12.925], [2.708, 8.655, 11.328], [1.563, 6.036, 6.864], [8.912, 6.339, 10.395], [2.886, 2.746, 13.619], [9.256, 2.443, 7.418], [2.486, 1.594, 8.858], [6.248, 1.818, 11.154], [8.118, 1.306, 7.307], [2.428, 3.776, 10.491], [8.974, 6.789, 12.992], [5.619, 5.34, 8.404], [2.762, 4.378, 13.623], [3.988, 9.218, 10.471], [1.038, 9.52, 15.946], [3.418, 9.474, 7.388], [10.031, 0.432, 12.624], [8.483, 7.932, 8.332], [5.064, 8.001, 10.396], [4.455, 5.193, 5.836], [5.246, 6.572, 5.474], [1.819, 4.564, 6.201], [5.113, 1.218, 12.149], [4.248, 5.209, 7.494], [5.163, 6.551, 11.138], [1.569, 2.648, 9.707], [3.94, 8.785, 13.748], [9.971, 8.576, 11.354], [0.328, 7.123, 8.797], [1.326, 2.361, 13.261], [0.984, 1.074, 12.33], [6.373, 6.346, 12.127], [0.644, 3.569, 8.705], [4.739, 2.2, 7.55], [10.146, 8.079, 6.423], [4.772, 8.794, 6.812], [9.075, 9.844, 11.874], [6.522, 4.073, 7.885], [7.016, 1.912, 6.273], [3.622, 9.763, 8.99], [6.17, 6.789, 7.932], [8.259, 10.561, 10.711], [5.922, 2.996, 6.794], [5.887, 7.631, 6.559], [7.62, 1.504, 10.306], [8.675, 8.676, 6.906], [6.329, 2.696, 16.033], [8.685, 10.321, 6.955], [3.901, 2.298, 12.415], [0.257, 4.085, 6.098], [2.465, 3.141, 6.722], [8.019, 9.279, 12.952], [2.119, 8.528, 7.241], [7.323, 1.287, 8.722], [10.026, 3.853, 7.551], [3.101, 0.407, 6.654], [5.366, 3.873, 5.534], [9.81, 6.968, 11.626], [0.922, 7.451, 7.303], [0.61, 8.185, 15.152], [0.638, 6.087, 11.691], [9.201, 5.213, 7.952], [8.359, 8.007, 13.895], [5.319, 5.369, 9.966], [3.167, 1.871, 7.402], [7.318, 8.254, 6.069], [10.14, 2.896, 21.908], [8.785, 9.899, 23.369], [3.534, 6.395, 23.379], [8.785, 6.395, 23.37], [10.153, 6.394, 21.902], [7.483, 4.643, 23.008], [10.153, 9.896, 21.9], [9.866, 6.3, 19.707], [7.162, 4.551, 17.588], [9.338, 1.949, 17.407], [2.238, 8.145, 23.009], [7.49, 8.146, 23.0], [2.082, 2.896, 19.613], [8.726, 1.159, 21.418], [6.335, 2.897, 23.437], [0.632, 2.946, 18.168], [8.444, 8.077, 19.245], [3.477, 4.638, 21.428], [8.804, 3.963, 14.634], [2.23, 1.147, 23.016], [0.832, 6.743, 15.894], [1.529, 1.177, 17.826], [7.035, 8.115, 17.722], [5.005, 6.461, 15.977], [5.916, 9.798, 18.183], [1.082, 2.896, 23.438], [6.006, 4.643, 21.624], [5.828, 2.897, 18.176], [3.192, 4.628, 19.328], [4.9, 6.396, 21.906], [0.757, 4.643, 21.625], [6.345, 6.401, 23.428], [2.071, 6.309, 19.548], [7.299, 6.325, 19.436], [3.489, 8.148, 21.424], [6.004, 1.15, 21.624], [4.888, 2.897, 21.915], [4.424, 1.295, 17.583], [3.149, 1.146, 19.269], [4.585, 2.802, 19.78], [6.346, 9.894, 23.43], [3.381, 2.2, 15.044], [6.015, 8.147, 21.612], [3.753, 6.303, 11.872], [7.483, 1.148, 23.007], [5.524, 9.891, 16.02], [4.9, 9.897, 21.908], [0.773, 9.718, 17.937], [3.526, 2.898, 23.397], [3.211, 8.082, 19.365], [8.727, 4.636, 21.42], [8.48, 4.686, 19.332], [1.093, 6.399, 23.432], [2.151, 9.876, 19.494], [3.534, 9.898, 23.38], [6.913, 1.072, 17.966], [0.756, 1.15, 21.625], [3.475, 1.159, 21.429], [5.744, 6.409, 17.982], [7.399, 9.81, 19.612], [2.232, 4.643, 23.015], [8.777, 2.897, 23.388], [1.79, 4.574, 17.708], [0.767, 8.146, 21.615], [9.894, 2.899, 19.775], [8.74, 8.148, 21.415], [8.438, 1.156, 19.302], [0.66, 6.394, 17.959], [9.902, 10.152, 19.517], [1.092, 9.893, 23.431], [4.618, 4.592, 17.896], [9.866, 8.104, 17.864], [7.332, 2.965, 19.572], [4.568, 8.158, 17.912], [2.273, 5.121, 11.859], [8.904, 3.011, 12.752], [7.369, 4.5, 11.092], [4.573, 10.432, 11.349], [2.896, 5.67, 15.66], [5.23, 8.162, 15.068], [2.104, 10.536, 12.858], [4.615, 6.376, 19.747], [1.881, 8.035, 17.875], [4.64, 10.014, 19.751], [8.321, 3.374, 16.368], [9.727, 4.574, 17.635], [7.044, 5.078, 13.795], [9.518, 8.397, 14.914], [5.066, 1.266, 15.466], [7.027, 7.559, 14.64]]}, "run_times": ["melt and quench of 2 cells with the learned potential PET-MAD, 64 runs (162 atoms): 2,588 to 4,811 s each on 4 vCPUs (AMD EPYC, Intel Xeon).", "r²SCAN relaxation, 127 runs (162 atoms): 123 to 1,212 s each on 16 vCPUs (AMD EPYC, Intel Xeon).", "HSE06 single point, 3 runs (162 atoms): 427 to 565 s each on 16 vCPUs (AMD EPYC)."]}